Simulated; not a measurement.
{"formula": "C20H11F2NO2", "space_group": "P-1", "property": "electric field gradients and quadrupole couplings", "method": {"name": "r²SCAN+rVV10", "program": "dft", "known_error": "In our tests on 74 crystals, 83 quadrupole couplings of various elements lay typically 10% from the measured ones, and within 25% four times in five, though small ones can be far off."}, "notes": ["The gradients are for atoms at rest. Vzz is the tensor's principal value of largest size. A coupling is the size of eQVzz/h, for the isotope's tabulated quadrupole moment Q (Stone, IAEA, INDC(NDS)-0833, 2021). A site's number counts its element's sites in the structure's order.", "Our tests had no ²H, and no ¹⁴N in a molecule. Where water or a CH₃, NH₃ or NH₄ group turns, a measured coupling is an average, and can be far smaller.", "The remaining notes are on the crystal's structure and ground state.", "In a crystal of molecules, the gap in r²SCAN+rVV10 was typically 35 to 45% narrower than by G₀W₀ in our tests."], "caution": "Some of these results are doubtful; see the notes after them.", "values": {"sites": {"C1": {"Vzz_1e21_V_per_m2": 2.69, "asymmetry": 0.43}, "C2": {"Vzz_1e21_V_per_m2": 3.33, "asymmetry": 0.15}, "C3": {"Vzz_1e21_V_per_m2": 2.07, "asymmetry": 0.39}, "C4": {"Vzz_1e21_V_per_m2": 3.41, "asymmetry": 0.17}, "C5": {"Vzz_1e21_V_per_m2": 3.18, "asymmetry": 0.19}, "C6": {"Vzz_1e21_V_per_m2": 2.68, "asymmetry": 0.58}, "C7": {"Vzz_1e21_V_per_m2": 4.02, "asymmetry": 0.98}, "C8": {"Vzz_1e21_V_per_m2": 2.64, "asymmetry": 0.44}, "C9": {"Vzz_1e21_V_per_m2": 1.75, "asymmetry": 0.43}, "C10": {"Vzz_1e21_V_per_m2": 2.62, "asymmetry": 0.18}, "C11": {"Vzz_1e21_V_per_m2": 2.66, "asymmetry": 0.59}, "C12": {"Vzz_1e21_V_per_m2": 3.0, "asymmetry": 0.31}, "C13": {"Vzz_1e21_V_per_m2": 3.49, "asymmetry": 0.43}, "C14": {"Vzz_1e21_V_per_m2": 4.09, "asymmetry": 0.95}, "C15": {"Vzz_1e21_V_per_m2": 2.16, "asymmetry": 0.84}, "C16": {"Vzz_1e21_V_per_m2": 2.93, "asymmetry": 0.23}, "C17": {"Vzz_1e21_V_per_m2": 2.61, "asymmetry": 0.4}, "C18": {"Vzz_1e21_V_per_m2": 2.6, "asymmetry": 0.13}, "C19": {"Vzz_1e21_V_per_m2": -3.76, "asymmetry": 0.73}, "C20": {"Vzz_1e21_V_per_m2": 3.07, "asymmetry": 0.22}, "H1": {"Vzz_1e21_V_per_m2": 2.82, "asymmetry": 0.08, "isotope": "2H", "quadrupole_coupling_size_MHz": 0.195, "highest_NQR_line_MHz": 0.15}, "H2": {"Vzz_1e21_V_per_m2": 2.69, "asymmetry": 0.07, "isotope": "2H", "quadrupole_coupling_size_MHz": 0.186, "highest_NQR_line_MHz": 0.143}, "H3": {"Vzz_1e21_V_per_m2": 2.89, "asymmetry": 0.05, "isotope": "2H", "quadrupole_coupling_size_MHz": 0.2, "highest_NQR_line_MHz": 0.152}, "H4": {"Vzz_1e21_V_per_m2": 2.89, "asymmetry": 0.05, "isotope": "2H", "quadrupole_coupling_size_MHz": 0.2, "highest_NQR_line_MHz": 0.153}, "H5": {"Vzz_1e21_V_per_m2": 2.89, "asymmetry": 0.05, "isotope": "2H", "quadrupole_coupling_size_MHz": 0.2, "highest_NQR_line_MHz": 0.152}, "H6": {"Vzz_1e21_V_per_m2": 2.89, "asymmetry": 0.05, "isotope": "2H", "quadrupole_coupling_size_MHz": 0.199, "highest_NQR_line_MHz": 0.152}, "H7": {"Vzz_1e21_V_per_m2": 2.96, "asymmetry": 0.08, "isotope": "2H", "quadrupole_coupling_size_MHz": 0.204, "highest_NQR_line_MHz": 0.157}, "H8": {"Vzz_1e21_V_per_m2": 2.9, "asymmetry": 0.07, "isotope": "2H", "quadrupole_coupling_size_MHz": 0.2, "highest_NQR_line_MHz": 0.153}, "H9": {"Vzz_1e21_V_per_m2": 2.86, "asymmetry": 0.08, "isotope": "2H", "quadrupole_coupling_size_MHz": 0.198, "highest_NQR_line_MHz": 0.152}, "H10": {"Vzz_1e21_V_per_m2": 2.84, "asymmetry": 0.08, "isotope": "2H", "quadrupole_coupling_size_MHz": 0.196, "highest_NQR_line_MHz": 0.151}, "H11": {"Vzz_1e21_V_per_m2": 2.84, "asymmetry": 0.06, "isotope": "2H", "quadrupole_coupling_size_MHz": 0.196, "highest_NQR_line_MHz": 0.15}, "O1": {"Vzz_1e21_V_per_m2": -14.9, "asymmetry": 0.13, "isotope": "17O", "quadrupole_coupling_size_MHz": 9.21, "highest_NQR_line_MHz": 2.76}, "O2": {"Vzz_1e21_V_per_m2": 16.5, "asymmetry": 0.44, "isotope": "17O", "quadrupole_coupling_size_MHz": 10.2, "highest_NQR_line_MHz": 2.96}, "N": {"Vzz_1e21_V_per_m2": -9.26, "asymmetry": 0.23, "Vzz_axis": "at 59° to its shortest bond (to C)", "isotope": "14N", "quadrupole_coupling_size_MHz": 4.57, "highest_NQR_line_MHz": 3.69}, "F1": {"Vzz_1e21_V_per_m2": 27.8, "asymmetry": 0.15}, "F2": {"Vzz_1e21_V_per_m2": 27.7, "asymmetry": 0.15}}}, "structure": {"cell": {"a": 7.961, "b": 8.352, "c": 11.691, "alpha": 72.29, "beta": 77.31, "gamma": 74.99}, "sites": [["C", "2i", 0.033, 0.0998, 0.1919], ["C", "2i", 0.0622, 0.9675, 0.293], ["C", "2i", 0.0683, 0.4525, 0.7002], ["C", "2i", 0.0689, 0.0512, 0.6029], ["C", "2i", 0.0941, 0.3201, 0.805], ["C", "2i", 0.1273, 0.7757, 0.8098], ["C", "2i", 0.1943, 0.4514, 0.598], ["C", "2i", 0.2255, 0.9354, 0.6008], ["C", "2i", 0.2426, 0.1882, 0.8069], ["C", "2i", 0.259, 0.7932, 0.7027], ["C", "2i", 0.2948, 0.5246, 0.9106], ["C", "2i", 0.3128, 0.3851, 0.0162], ["C", "2i", 0.3446, 0.3225, 0.5973], ["C", "2i", 0.3653, 0.1914, 0.703], ["C", "2i", 0.4149, 0.668, 0.7072], ["C", "2i", 0.403, 0.7407, 0.0795], ["C", "2i", 0.4137, 0.6079, 0.1823], ["C", "2i", 0.4358, 0.5286, 0.8095], ["C", "2i", 0.4354, 0.3141, 0.394], ["C", "2i", 0.4592, 0.2559, 0.0209], ["H", "2i", 0.0464, 0.4436, 0.3036], ["H", "2i", -0.0005, 0.3217, 0.8874], ["H", "2i", 0.0454, 0.1584, 0.5245], ["H", "2i", 0.1309, 0.1166, 0.1109], ["H", "2i", 0.1863, 0.8754, 0.2945], ["H", "2i", 0.2058, 0.3852, 0.0916], ["H", "2i", 0.2645, 0.0842, 0.8877], ["H", "2i", 0.2865, 0.843, 0.0741], ["H", "2i", 0.3235, 0.9513, 0.5199], ["H", "2i", 0.3067, 0.6048, 0.2581], ["H", "2i", 0.4706, 0.151, 0.1026], ["O", "2i", 0.2955, 0.292, 0.3863], ["O", "2i", 0.4764, 0.3264, 0.4979], ["N", "2i", 0.1478, 0.6466, 0.9103], ["F", "2i", 0.1751, 0.5782, 0.4957], ["F", "2i", 0.51, 0.0655, 0.7011]], "relaxed_in": "r²SCAN+rVV10", "starting_structure": "a measured one from the Crystallography Open Database"}, "ground_state": {"method": "r²SCAN+rVV10", "program": "dft", "energy_above_hull_meV_per_atom": 292, "magnetic_order": "none"}, "notes_on_the_results": {"notes": ["By Löwdin's projections, N's p orbital along the axis of Vzz holds 1.61 electrons, and the two across it 1.14 each on average. These counts move charge from anions to cations, so they compare only between sites with like neighbours, and to about 0.03 electron. In our tests such counts followed large changes of a gradient, but not always those of about 10%.", "Where the asymmetry is near 1, Vzz's sign and axis say little.", "The remaining notes are on the crystal's structure and ground state.", "Its volume ends 7% smaller and its cell's b ends 8% shorter than in the measured structure from which it began. The calculation leaves out thermal and zero-point expansion."]}, "run_times": {"this_property": ["r²SCAN+rVV10 single point with electric field gradients (72 atoms, 60 k-points): 48 s on 16 vCPUs (Intel Xeon).", "r²SCAN+rVV10 single point (72 atoms, 60 k-points): 77 s on 16 vCPUs (Intel Xeon).", "Together these used 33 vCPU-minutes."]}}